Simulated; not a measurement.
{"formula": "Rb2AgAlAs2", "space_group": "Ibam", "property": "refractive index and optical absorption", "method": {"name": "r²SCAN+rVV10 by independent particles, moved to HSE06's gap, without excitons, local fields, phonons or spin–orbit coupling", "program": "dft", "known_error": "In our tests on 54 crystals with direct gaps over 1.2 eV, it missed the refractive index measured below the gap by 3% on average, while Abbe numbers were about a quarter too high, and absorption near the edge was often only half the measured."}, "notes": ["The onsets share the error of HSE06's gap. In our tests on 80 compounds of Cu or Ag, HSE06 missed the measured gap by 0.35 eV on average, and was usually too narrow."], "caution": "Some of these results are doubtful; see the notes after them.", "structure": {"cell": {"a": 6.352, "b": 16.022, "c": 6.258}, "sites": [["Rb", "8j", 0.2173, 0.1749, 0], ["Ag", "4a", 0, 0, 0.25], ["Al", "4b", 0.5, 0, 0.25], ["As", "8j", 0.2111, 0.409, 0]], "relaxed_in": "r²SCAN+rVV10", "starting_structure": "a calculated one from the Alexandria database"}, "values": {"refractive_index_at_long_wavelengths": 2.79, "electronic_permittivity": 7.8, "refractive_index_at_589_nm": 3.27, "refractive_index_at_589_nm_by_polarisation": {"along a": 3.36, "along b": 3.09, "along c": 3.35}, "birefringence_at_long_wavelengths": 0.234, "birefringence_at_589_nm": 0.267, "abbe_number": null, "onset_of_direct_absorption_at_1_per_μm_eV": 1.64, "onset_above_band_gap_eV": 0.26, "onset_of_direct_absorption_at_10_per_μm_eV": 2.51, "direct_absorption_at_589_nm_per_μm": 4.0, "efficiency_of_an_ideal_solar_cell_0.5_μm_thick_by_direct_absorption_percent": 25.5}, "ground_state": {"method": "r²SCAN+rVV10", "program": "dft", "energy_above_hull_meV_per_atom": 27, "magnetic_order": "none"}, "notes_on_the_results": {"notes": ["Every transition is moved up by 0.30 eV, which makes the least direct gap 1.43 eV, as in HSE06. The band gap in HSE06 is 1.38 eV, and without phonons nothing is absorbed between the two.", "The transition across r²SCAN+rVV10's least direct gap, at Γ, is allowed: its Kane energy 2|p|²/m is 2.42 eV, as a mean over polarisations (0.00 along a, 0.00 along b and 7.3 along c).", "Some polarisation reaches 1 per μm at 1.46 eV, and at 1.93 eV all of them do, a spread of 0.47 eV. By axis, it is first reached at 1.75 eV along a, 1.93 eV along b and 1.46 eV along c.", "Up to 8 eV, the mean ε₂, smoothed by 0.1 eV, has peaks of 11 at 4.0 eV and 11 at 5.2 eV.", "Light of 589 nm lies above the direct gap, so the index there is the real part of a complex one, which we haven't tested and which can change fast with the wavelength. The mean index rises by 0.5970 from 656 to 486 nm, for an Abbe number of 3.8, which doesn't count, since the crystal absorbs at or near those wavelengths.", "Sunlight (AM1.5G) offers 33.7 mA/cm² above the band gap of 1.38 eV, of which a film 500 nm thick on a mirror, with no reflection at its front, absorbs 25.8 by direct transitions. With only the radiative loss of a perfect absorber with that gap, a film's efficiency would be 25.5%.", "The remaining notes are on the crystal's structure and ground state.", "At its size, the gap in r²SCAN+rVV10 is typically 20 to 40% too narrow, by our tests, and can be under half the real one."]}, "run_times": {"this_property": ["HSE06 single point with band energies (12 atoms, 64 k-points, bands at 5 k-points): 34 s on 16 vCPUs (Intel Xeon).", "r²SCAN+rVV10 single point with independent-particle optics (12 atoms, 64 k-points, 128 bands, k·p interpolation between the k-points): 81 s on 4 vCPUs (Intel Xeon).", "r²SCAN+rVV10 single point with independent-particle optics (12 atoms, 64 k-points, 1 k-point for the optics, 19 empty bands): 38 s on 4 vCPUs (Intel Xeon).", "Together these used 17 vCPU-minutes."]}}